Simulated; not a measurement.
{"formula": "CsMo(AsO4)2", "space_group": "P-1", "property": "magnetic ground state among collinear orders", "method": {"name": "r²SCAN+U (U = 2.7 eV on Mo)", "program": "dft", "known_error": "On oxides and halides with a U in our tests, it told rightly whether a magnet has a net moment or is an antiferromagnet in 158 of 184, missed measured ordered moments by 0.3 μB on average, and gave an order to 10 of 11 that really have none. Its competing phases and elements may have used any of our builds. Put on one zero, their energies agreed within 0.13 meV per atom in nine of ten, but about one magnetic run in fifty ended in another state."}, "notes": ["The moments are spins alone, and a site's is that within a sphere whose radius is about 0.4 of its atom's shortest bond. That holds only a third to three quarters of a 4d or 5d ion's spin.", "The gap in r²SCAN+U may be too narrow, but a U on Mo or W can also open a gap in a crystal that is really a metal.", "A U can give moments to a compound with one d electron that really has none, as it does the metal SrVO₃, and VO₂, whose ions really pair.", "With a U, an order of the d orbitals can distort a crystal far more than it really does."], "caution": "Some of these results are doubtful; see the notes after them.", "structure": {"cell": {"a": 5.044, "b": 5.055, "c": 9.377, "alpha": 90.13, "beta": 91.06, "gamma": 119.31}, "sites": [["Cs", "1a", 0, 0, 0], ["Mo", "1b", 0, 0, 0.5], ["As", "2i", 0.3497, 0.6644, 0.6915], ["O", "2i", 0.0755, 0.7281, 0.6112], ["O", "2i", 0.3089, 0.0443, 0.3602], ["O", "2i", 0.3128, 0.3411, 0.6164], ["O", "2i", 0.3216, 0.6544, 0.8645]], "relaxed_in": "r²SCAN+U (U = 2.7 eV on Mo)", "starting_structure": "a calculated one from the Alexandria database"}, "values": {"magnetic_order": "ferromagnetic", "kind_of_order_is_decided_in_this_method": false, "net_moment_μB_per_formula_unit": 1.0, "magnetisation_T": 0.056, "site_moments_μB": {"Mo": 0.55}, "list_of_orders": [{"order": "spins opposed in none of the Mo–Mo pairs at 5.05 Å and all at 9.38 Å", "energy_meV_per_magnetic_atom": 0.0}, {"order": "parallel spins", "energy_meV_per_magnetic_atom": 0}, {"order": "spins opposed in 1/4 of the Mo–Mo pairs at 5.05 Å and none at 9.38 Å", "energy_meV_per_magnetic_atom": 1.5}, {"order": "spins opposed in half of the Mo–Mo pairs at 5.05 Å and none at 9.38 Å", "energy_meV_per_magnetic_atom": 2.9}, {"order": "spins opposed in all of the Mo–Mo pairs at 5.05 Å and none at 9.38 Å", "energy_meV_per_magnetic_atom": 4.0}]}, "ground_state": {"method": "r²SCAN+U", "program": "dft", "energy_above_hull_meV_per_atom": 39}, "notes_on_the_results": {"notes": ["By their coarse meshes of k-points, the list's energies can be several meV off.", "The crystal's relaxation began in space group P-3 with 12 atoms in the primitive cell, and didn't keep that symmetry.", "The magnetic order is undecided, since the lowest states are too close to rank with confidence. One of them has opposed spins and no net moment, and the values are for another.", "This is the lowest state found from ten collinear starts. The list's distances and energies, per Mo, are from rougher runs with fewer k-points, on the structure relaxed from parallel spins. With the full k-points, and relaxed only where that promised a gain, the best other state lies within 0.1 meV per Mo of it. In the rougher runs, an opposed order at +2.9 meV per Mo has a gap in r²SCAN+U that is 0.14 eV wider than parallel spins'. The list leaves out further states, from +2.9 up.", "The electrons with a U may settle in several states, and this is the lowest that a search found in this cell. The orbitals with a U have less symmetry than the starting structure, and the atoms were free to follow. A run that starts from free atoms' orbitals, with high parallel spins, ends instead in a metal. That lies 16 meV per atom above the lowest state that a search of the orbitals finds, with both on a starting guess that a learned potential had relaxed and DFT hadn't."]}}